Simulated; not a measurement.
{"formula": "YAm2TaO6", "space_group": "P2_1/c", "property": "altermagnetism and spin splitting", "method": {"name": "r²SCAN", "program": "dft", "known_error": "Its classing of a given order agreed with a second analysis for all 137 antiferromagnets in our tests, so it is as sure as the calculated order and structure."}, "notes": ["The values leave out spin–orbit coupling.", "The remaining notes are on the crystal's structure and ground state.", "Nearly all the compounds of Am from which the hull is built are copies of like elements' compounds, so a missing competing phase is likelier than usual.", "A partly filled 5f shell has several states in r²SCAN, and a calculation can end in one that is up to 0.1 eV per atom above the lowest, with another gap and another ranking of the magnetic orders. In our tests against measurement, r²SCAN bound trivalent americium too weakly, by about 0.8 eV for each Am atom, and tetravalent by 0.4. So it can make americium divalent where it really isn't.", "The moments on americium are the spins alone, without the orbital moment. In trivalent americium, the usual kind, the orbital moment cancels the spin, so americium may really have no moment.", "r²SCAN puts the filled 5f levels of americium too high and the empty ones too low, so the real gap may be much wider than r²SCAN's, as it was by 1.5 to 2 eV in our tests of three dioxides.", "The ground state's two gaps alone don't show whether spin–orbit coupling has inverted the bands.", "With spin–orbit coupling a gap in r²SCAN is usually too narrow, unless the bands are inverted, so it needn't be nearer the real one than the gap without.", "r²SCAN can choose the wrong magnetic order, or give one to a crystal that really has none."], "structure": {"cell": {"a": 5.779, "b": 5.896, "c": 10.013, "beta": 124.8}, "sites": [["Y", "2a", 0, 0, 0], ["Am", "4e", 0.266, 0.0461, 0.7503], ["Ta", "2d", 0.5, 0, 0.5], ["O", "4e", 0.1699, 0.0271, 0.2664], ["O", "4e", 0.2763, 0.6982, 0.0499], ["O", "4e", 0.3609, 0.2258, 0.0546]], "relaxed_in": "r²SCAN", "starting_structure": "a guess, made by putting other elements into another crystal's structure, with its cell estimated from like compounds, by learned potentials and a fit to DFT's volumes"}, "values": {"is_altermagnet": false, "largest_spin_moment_within_a_sphere_μB": 6.1, "best_other_order_less_best_altermagnet_meV_per_magnetic_atom": -13}, "ground_state": {"method": "r²SCAN", "program": "dft", "energy_above_hull_meV_per_atom": 0, "magnetic_order": "antiferromagnetic"}, "notes_on_the_results": {"notes": ["In the calculated order, spins are opposed in all of the Am–Am pairs at 4.00 Å and in all at 4.15 Å. The real crystal's pattern can be another.", "It isn't an altermagnet, since an inversion takes one spin's atoms to the other's, which makes the two spins' bands the same at every k-point. Of the orders that were searched, the best altermagnet lies 13 meV per Am higher. That compares the best order of each sort on the structure and k-points of the search's rougher runs, and so leaves out what each gains by relaxing."]}}